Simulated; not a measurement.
{"step": "Al(N(CH3)2)(iPr-amd)* → Al(iPr-amd)* + N(CH3)2*", "abbreviations": {"iPr-amd": "N,N'-diisopropylacetamidinate, C8H17N2"}, "face": "θ-CuAl₂(101)", "about": "Part of a network of reactions for the thermal atomic layer deposition of CuAl2 on itself. The slab was cut from the crystal at rev-vdW-DF2's lattice (a = 6.044, c = 4.870 Å), and is 6.3 Å thick, with its lowest 42% of atoms held and Al and Cu outermost. In rev-vdW-DF2 its surface energy is 20% above that of the lowest face that was tried, (001), at chemical potentials midway between those of the film's equilibria with its two neighbouring solids. In rev-vdW-DF2's tests of this slab with Cl, CO and an adatom, a finer k-mesh than the energies' moved an energy of adsorption by up to 0.03 eV (2.5%), a wider cell (where the site was the same) by 0.01 eV (1.1%), and more held layers by 0.11 eV (10.4%), where the percentages are of those energies' mean size. By rev-vdW-DF2's static energies this ending would take up more Al even at the film's Al-poor limit, so a lone fragment here binds to a face that would probably be partly covered. The film is taken to be this form of the crystal, though it may grow in another, or be amorphous.", "method": "Plane-wave PAW DFT in our DFT code. rev-vdW-DF2 made the structures and vibrations, from starts that learned potentials proposed, and r²SCAN+rVV10, optB88-vdW and RPBE are single points on those structures. optB88-vdW is close kin to rev-vdW-DF2, so their agreement shows little, and RPBE has no dispersion, so it binds large fragments too weakly. A star marks what is adsorbed. Each fragment is alone in its cell on a clean face, where a film that grows is crowded and rough. Energies are electronic, with no zero-point energy unless they say so. The slab is Al64Cu32, with its lowest 40 atoms held, in a cell of 1.88 nm² by 25 Å, with a dipole correction. Its k-mesh is 2×2 shifted for structures and 2×2 shifted for energies, which are extrapolated from a Gaussian smearing of 0.2 eV. Each energy had a search for lower electronic states. rev-vdW-DF2's also tested for a magnet, and the other methods have spin only where it found one. Wavenumbers are with the slab held still, so by the reduced mass the stretch of a bond to one of its atoms is too low, by up to about half where that atom is much the lighter. Reactants and products are each at their lowest found, and apart, from runs that aren't among those timed here. Atoms count as bonded within 1.22 times the sum of their covalent radii plus 0.1 Å, and hollows of different stacking aren't told apart.", "search": "The learned potential PET-MAD began 18 scans and 40 guesses with the bonds half made, and refined the lowest, which it also tried at 24 other places. Another learned potential climbed from 32 copies of the lowest tops. DFT tried 4 of the lowest paths, and a lower one may exist. Moves between sites and conformers are taken to be faster than the step. One calculator jumped between all these structures, which is the likely cause of any warning on its trajectory's energy.", "known_errors": ["Against 15 barriers of small molecules on Ru, Rh, Ir and NiAl, derived from measurements (three are those of functionals that match molecular beams, one of them RPBE), the mean absolute error was 0.41 eV (46% of the mean size) in rev-vdW-DF2, 0.50 (55%) in r²SCAN+rVV10, 0.35 (39%) in optB88-vdW and 0.16 (18%) in RPBE. On average rev-vdW-DF2 put the 7 from the gas 0.56 eV (77%) too low, the 5 splittings on the surface 0.29 eV (31%) too low and the 3 recombinations 0.28 eV (22%) too high. In rev-vdW-DF2, 29 differences between them of over 0.2 eV (0.87 on average) were 58% off, and 86% had the right sign. So rev-vdW-DF2 missed our pass mark (0.2 eV and 25%, with differences under 50% off and 85% right in sign). RPBE met it. Trends between faces are barely tested. No measured case had a halogen, a precursor or a large ligand, or was on Mo or a silicide.", "In all 26 whole reactions that were checked against tabulated enthalpies (of metal halides, carbonyls and RuO₄), all four methods put the way from the gaseous precursor to the film too far uphill, by a mean 1.6 to 1.9 eV a molecule (47% to 57% of the mean size). Their spread doesn't show this error, and how it's shared among the steps is unknown.", "A random 162 steps were searched again on PET-MAD alone, about three times as hard and from another seed. In rev-vdW-DF2 its top was over 0.1 eV lower (about 14% of a typical barrier) in 24, and that much higher in 11. Only 10 of the lower ones were converged saddles that lead to the products, and those were at most 0.5 eV lower.", "As a test of the program alone, VASP made r²SCAN+rVV10 single points on the same structures for 1099 steps of smaller fragments without spin. Its barriers differed from our DFT code's by a mean 0.004 eV (0.6% of their mean size), and by at most 0.03."], "outcome": "The top is a saddle that was converged on DFT's forces, with a negative curvature along its mode. DFT relaxations from its two sides gave the structures before and after it. Those could stop at 0.05 eV/Å, so either may be a shelf and no true minimum.", "top_above_the_reactants_eV": {"rev-vdW-DF2": 0.79, "r²SCAN+rVV10": 0.84, "optB88-vdW": 0.78, "RPBE": 0.6, "range": "0.24 eV, 32% of their mean size (0.06 eV without RPBE)"}, "reaction_energy_eV": {"rev-vdW-DF2": 0.43, "r²SCAN+rVV10": 0.53, "optB88-vdW": 0.53, "RPBE": 0.21, "range": "0.32 eV, 75% of their mean size (0.10 eV without RPBE)", "signs": "agree"}, "rates": {"about": "By transition-state theory, at kT/h over the highest in free energy of the top and the two sides, with no tunnelling, diffusion or count of equivalent paths. Where two fragments meet, a constant is per site, and is to be multiplied by both coverages. The adsorbate's atoms vibrate harmonically on a rigid slab, with imaginary modes and those under 50 cm⁻¹ raised to that, which understates the entropy of what is loosely bound.", "°C": [200, 300, 400], "forward": {"rev-vdW-DF2_zero_point_change_to_the_top_eV": -0.05, "rev-vdW-DF2_prefactor_over_the_top_at_300_°C_per_s": "4.4e+13", "log10_rate_constant_per_s": {"rev-vdW-DF2": [5.7, 7.2, 8.2], "r²SCAN+rVV10": [5.2, 6.7, 7.8], "optB88-vdW": [5.8, 7.2, 8.2], "RPBE": [7.8, 8.9, 9.6], "range": [2.6, 2.2, 1.8], "range_without_RPBE": [0.6, 0.5, 0.4]}}, "backward": {"rev-vdW-DF2_zero_point_change_to_the_top_eV": -0.01, "rev-vdW-DF2_prefactor_over_the_top_at_300_°C_per_s": "1.3e+13", "log10_rate_constant_per_s": {"rev-vdW-DF2": [9.4, 10.1, 10.5], "r²SCAN+rVV10": [9.9, 10.5, 10.9], "optB88-vdW": [10.5, 11.0, 11.3], "RPBE": [9.1, 9.8, 10.3], "range": [1.4, 1.2, 1.0], "range_without_RPBE": [1.1, 0.9, 0.8]}}}, "in_rev-vdW-DF2": {"apart": {"Al(N(CH3)2)(iPr-amd)*": "Al to 1 Al and 1 Cu; N to 1 Al", "Al(iPr-amd)*": "Al to 3 Al and 1 Cu", "N(CH3)2*": "N to 1 Al and 1 Cu"}, "along_the_path": {"before": {"eV_against_the_top_on_the_structures_mesh": -0.79, "parting_Al1–N33_Å": 1.99, "bonded": "Al to 1 Al and 1 Cu; N to 1 Al"}, "top": {"eV_against_the_top_on_the_structures_mesh": 0.0, "parting_Al1–N33_Å": 3.19, "bonded": "Al to 2 Al and 1 Cu; N to 1 Al"}, "after": {"eV_against_the_top_on_the_structures_mesh": -0.31, "parting_Al1–N33_Å": 4.18, "bonded": "Al to 1 Al and 1 Cu; N to 1 Al and 1 Cu"}}, "at_the_top": {"bonds_to_the_slab_Å": {"Al1–Cu(s)": [2.27], "Al1–Al(s)": [2.92, 3.15], "N33–Al(s)": [1.85]}, "own_bonds_Å": {"Al1–C6": 2.33, "C2–C6": 1.5, "Al1–N7": 1.91, "C6–N7": 1.34, "N7–C8": 1.47, "C8–C10": 1.53, "C8–C14": 1.53, "Al1–N18": 1.92, "C6–N18": 1.35, "N18–C19": 1.46, "C19–C21": 1.53, "C19–C25": 1.53, "C29–N33": 1.46, "N33–C34": 1.46}, "bader_charge_e": 0.15, "bader_charges_e": {"Al1": 1.81, "C2": 0.02, "C6": 0.95, "N7": -1.37, "C8": 0.37, "C10": 0.02, "C14": 0.02, "N18": -1.36, "C19": 0.38, "C21": 0.02, "C25": 0.02, "C29": 0.33, "N33": -1.39, "C34": 0.34}, "work_function_eV": {"clean": 4.58, "with_it": 3.43}, "d_band_centre_of_the_bonded_atoms_when_clean_eV": -3.3, "largest_move_of_a_slab_atom_Å": 0.13, "wavenumbers_cm-1": "155i 30 43 45 53 63 67 71 77 85 99 107 121 128 155 180 192 203 212 235 235 239 252 256 269 277 283 299 378 401 415 436 469 495 512 550 574 667 793 821 862 898 902 909 925 927 937 1001 1010 1047 1071 1071 1109 1114 1118 1120 1140 1148 1157 1232 1236 1293 1317 1321 1341 1348 1350 1353 1369 1370 1390 1403 1412 1413 1421 1425 1428 1429 1431 1434 1440 1441 1447 1450 1453 1454 1458 1487 2856 2860 2888 2889 2901 2905 2929 2934 2940 2946 2957 2958 2971 2996 3002 3006 3007 3009 3012 3015 3020 3028 3089", "structure_Å": "Al1 0.00 0.00 1.79; C2 0.41 0.81 5.50; H3 0.00 1.82 5.61; H4 -0.17 0.14 6.14; H5 1.45 0.81 5.84; C6 0.29 0.37 4.07; N7 1.29 0.30 3.17; C8 2.70 0.67 3.31; H9 3.10 0.57 2.29; C10 3.49 -0.29 4.20; H11 4.56 -0.05 4.13; H12 3.20 -0.24 5.26; H13 3.36 -1.33 3.86; C14 2.89 2.14 3.70; H15 3.95 2.42 3.59; H16 2.30 2.79 3.04; H17 2.60 2.35 4.74; N18 -0.88 0.03 3.50; C19 -2.19 0.27 4.08; H20 -2.12 0.15 5.18; C21 -2.67 1.69 3.77; H22 -2.78 1.82 2.68; H23 -3.64 1.89 4.24; H24 -1.95 2.45 4.12; C25 -3.18 -0.77 3.55; H26 -3.24 -0.72 2.45; H27 -2.89 -1.79 3.84; H28 -4.19 -0.58 3.94; C29 1.49 -3.40 2.38; H30 2.33 -3.04 1.76; H31 1.52 -2.85 3.34; H32 1.66 -4.47 2.59; N33 0.21 -3.18 1.70; C34 -0.91 -3.62 2.51; H35 -1.87 -3.42 2.00; H36 -0.86 -4.71 2.72; H37 -0.93 -3.09 3.49; Cu(s) -0.35 -0.22 -0.44; Al(s) -0.39 2.27 -0.01; Al(s) 0.07 -2.57 -0.03"}}, "notes": ["Whatever has over nine atoms other than H is in a wider cell than the rest. Each energy is taken against its own cell's clean slab."], "run_times": ["a search for a fragment's poses with the learned potential PET-MAD (133 atoms): 1,973 s on 16 vCPUs (Intel Xeon).", "a search for a step's saddles with the learned potential PET-MAD (133 atoms): 841 s on 16 vCPUs (AMD EPYC).", "rev-vdW-DF2 search for a saddle and its ends in our DFT code, with the learned potential PET-MAD choosing the steps, 2 runs (133 atoms): 940 to 1,736 s each on 16 vCPUs (Intel Xeon).", "rev-vdW-DF2 relaxation of a slab in our DFT code (96 atoms): 142 s on 16 vCPUs (Intel Xeon).", "rev-vdW-DF2 single point on a slab in our DFT code, with a search for lower electronic states, 3 runs (96 to 133 atoms): 40 to 200 s each on 16 vCPUs (AMD EPYC, Intel Xeon).", "r²SCAN+rVV10 single point on a slab in our DFT code, with a search for lower electronic states, 2 runs (96 to 133 atoms): 121 to 136 s each on 16 vCPUs (AMD EPYC, Intel Xeon).", "optB88-vdW single point on a slab in our DFT code, with a search for lower electronic states, 2 runs (96 to 133 atoms): 31 to 139 s each on 16 vCPUs (AMD EPYC, Intel Xeon).", "RPBE single point on a slab in our DFT code, with a search for lower electronic states, 2 runs (96 to 133 atoms): 27 to 41 s each on 16 vCPUs (AMD EPYC).", "searches for saddles and their ends with a learned potential, and not DFT (133 atoms): 18 s on one shared H100.", "rev-vdW-DF2 force constants of an adsorbate by finite differences in our DFT code, 7 runs (133 atoms): 652 to 1,658 s each on 16 vCPUs (AMD EPYC, Intel Xeon)."]}